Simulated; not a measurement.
{"formula": "Li2ZnGeSe4", "space_group": "Pc", "property": "lattice thermal conductivity", "of": {"temperature_K": 600}, "method": {"name": "the phonons' Boltzmann equation with three-phonon, four-phonon and isotope scattering, and wave-like tunnelling between branches, on forces from r²SCAN", "program": "The DFT code, phono3py 4.13 and FourPhonon 1.3, with our own scripts for the force constants", "known_error": "In our test of r²SCAN near 300 K on 7 crystals with such strongly damped phonons, it was typically a factor of 1.4 from the measured value, and mostly too low."}, "notes": ["The conductivity is a mean over directions, for the perfect lattice as it is at 0 K, whether or not that survives to this temperature.", "The force constants were fitted to the forces in 142 randomly displaced supercells, with Born charges found by perturbation theory with r²SCAN.", "The strongest bonds set the cubic forces' share, which says little of a loosely held atom.", "The carriers' medians are weighted by the heat that each mode carries, and that of the free path needn't be the product of the other two. These medians follow whichever modes still carry the heat, so more scattering can raise them.", "Branches are counted from the lowest at each wavevector.", "The phonons' mesh has 405 wavevectors, and a listed mode's share of the heat is that of all its equivalent wavevectors together. The modes nearest Γ also stand for the longer waves that the mesh misses, so their shares, and those of the lowest frequencies, depend on the mesh. The four-phonon rates are sampled at random, so the lifetime and share of a mode that is scattered mostly that way can be far off.", "Tunnelling between branches is in the conductivity, and is left out of the shares of the heat and of the medians.", "An element's sites are numbered in the order in which the structure lists them.", "Wavevectors q are in the reciprocal axes of the conventional cell.", "The remaining notes are on the crystal's structure and ground state.", "The gap in r²SCAN is typically 20 to 30% too narrow, by our tests."], "caution": "Some of these results are doubtful; see the notes after them.", "structure": {"cell": {"a": 6.59, "b": 6.882, "c": 10.556, "beta": 128.42}, "sites": [["Li", "2a", 0, 0.1552, 0], ["Li", "2a", 0.2513, 0.3288, 0.7573], ["Zn", "2a", 0.7421, 0.3197, 0.2492], ["Ge", "2a", 0.4957, 0.1771, 0.5021], ["Se", "2a", 0.1334, 0.19, 0.4993], ["Se", "2a", 0.3834, 0.3235, 0.264], ["Se", "2a", 0.6177, 0.1479, 0.0073], ["Se", "2a", 0.8458, 0.3392, 0.7369]], "relaxed_in": "r²SCAN", "starting_structure": "a measured one from the Crystallography Open Database"}, "values": {"conductivity_W_per_m_K": 2.0, "conductivity_by_axis_W_per_m_K": {"a": 2.1, "b": 2.0, "c": 2.0}, "principal_conductivities_W_per_m_K": [1.9, 2.0, 2.1], "isotopically_pure_conductivity_W_per_m_K": 2.0, "conductivity_in_100_nm_grains_W_per_m_K": 1.4, "conductivity_by_axis_within_one_100_nm_grain_W_per_m_K": {"a": 1.5, "b": 1.3, "c": 1.4}, "frequency_below_which_heat_is_carried_in_100_nm_grains_cm-1": {"50%": 37, "90%": 82}, "percent_of_heat_by_the_lowest_three_branches_in_100_nm_grains": 75, "lattice_thermal_diffusivity_mm2_per_s": 1.1, "isochoric_heat_capacity_MJ_per_m3_K": 1.73, "heat_carriers": {"median_free_path_nm": 44, "median_speed_km_per_s": 1.9, "median_lifetime_ps": 20, "percent_of_heat_capacity_that_carries_half_the_heat": 0.62}, "frequency_below_which_heat_is_carried_cm-1": {"50%": 32, "90%": 69}, "percent_of_heat_by_frequency_cm-1": {"0 to 10": 2, "10 to 20": 20, "20 to 30": 24, "30 to 40": 23, "40 to 50": 15, "50 to 60": 5, "60 to 70": 2, "70 to 80": 2, "80 to 90": 3, "over 90": 5}, "percent_of_heat_by_branch": {"1": 29, "2": 32, "3": 21, "4": 3, "5": 1, "6": 1, "7 to 48": 11}, "modes_that_carry_the_most_heat": [{"branch": 2, "at": "q = (1/9, 1/9, 0)", "equivalent_wavevectors": 4, "frequency_cm-1": 20, "speed_km_per_s": 2.2, "lifetime_ps": 52, "percent_of_heat": 2.5}, {"branch": 3, "at": "q = (0, 1/9, 0)", "equivalent_wavevectors": 2, "frequency_cm-1": 21, "speed_km_per_s": 3.8, "lifetime_ps": 39, "percent_of_heat": 2.5}, {"branch": 2, "at": "q = (1/9, 1/9, −1/5)", "equivalent_wavevectors": 4, "frequency_cm-1": 20, "speed_km_per_s": 2.3, "lifetime_ps": 48, "percent_of_heat": 2.4}, {"branch": 3, "at": "q = (1/9, 0, −1/5)", "equivalent_wavevectors": 2, "frequency_cm-1": 26, "speed_km_per_s": 3.8, "lifetime_ps": 30, "percent_of_heat": 2.4}, {"branch": 3, "at": "q = (1/9, 1/9, −1/5)", "equivalent_wavevectors": 4, "frequency_cm-1": 32, "speed_km_per_s": 3.6, "lifetime_ps": 20, "percent_of_heat": 2.4}, {"branch": 3, "at": "q = (1/9, 1/9, 0)", "equivalent_wavevectors": 4, "frequency_cm-1": 33, "speed_km_per_s": 3.5, "lifetime_ps": 20, "percent_of_heat": 2.4}, {"branch": 2, "at": "q = (0, 1/9, 0)", "equivalent_wavevectors": 2, "frequency_cm-1": 12, "speed_km_per_s": 2.1, "lifetime_ps": 110, "percent_of_heat": 2.2}, {"branch": 1, "at": "q = (0, 1/9, 0)", "equivalent_wavevectors": 2, "frequency_cm-1": 10, "speed_km_per_s": 1.8, "lifetime_ps": 150, "percent_of_heat": 2.2}], "heat_capacity_weighted_anharmonic_linewidth_percent_of_frequency": 4.4, "that_linewidth_without_four_phonon_scattering_percent": 1.7, "cubic_forces_at_classical_thermal_displacements_percent_of_harmonic": 30, "four_phonon_percent_of_heat_carrying_phonons_scattering": 20, "tunnelling_percent_of_conductivity": 8}, "ground_state": {"method": "r²SCAN", "program": "dft", "energy_above_hull_meV_per_atom": 0, "magnetic_order": "none"}, "notes_on_the_results": {"notes": ["The direction of the lowest principal value lies 6° from the normal to a and b.", "The conductivity would be 26% higher without four-phonon scattering, and unchanged in the relaxation-time approximation.", "Our own correction for the longest sound waves, which phono3py's mesh samples poorly, gives 14% of the conductivity.", "The grains' walls are taken to scatter every phonon. The conductivity in grains includes 0.16 W/(m K) of tunnelling, which was calculated again with the walls' scattering added to the modes' widths. The values by axis within one grain include tunnelling.", "Tunnelling isn't calculated again for the mean values without four-phonon scattering and with one isotope of each element, but is held at 0.16 W/(m K).", "By the fitted force constants, the lowest optical mode at Γ is 50 cm⁻¹, with 69% of its kinetic energy on Se (24% on Se3 and 17% on Se4) and 20% on Zn; and the lowest mode of the waves that double the cell, at q = (0, 0, 1/2), is 40 cm⁻¹, with 64% of its kinetic energy on Se (18% on Se2 and 16% on Se4), 19% on Zn and 15% on Ge. Under 40 cm⁻¹ the fit can be off by tens of cm⁻¹, and can hide a weak instability. A mode can be low because its atoms are heavy, so these shares needn't show which atom is held most loosely.", "At 600 K its phonons are strongly damped. Heat then also shifts their frequencies, which is left out, and can change the value by a third or more.", "A separate calculation of its harmonic spectrum, by frozen waves, found no imaginary mode at its own wavevectors."]}, "run_times": {"this_property": ["Drawing of randomly displaced supercells: 2 s on 4 vCPUs (AMD EPYC).", "r²SCAN single point, 146 runs: from 7 s (64 atoms, 4 k-points) to 1.7 min (64 atoms, 2×2×2 k-mesh) on 16 vCPUs, summing to 54 min.", "r²SCAN DFPT permittivity and Born charges with their ground state (16 atoms, 48 k-points, further k-points of its own for the field's response): 73 s on 16 vCPUs (Intel Xeon).", "phono3py and FourPhonon, phonon Boltzmann transport with three-phonon scattering and randomly sampled four-phonon processes, after a fit of force constants to given forces (16 atoms, 405 three-phonon q-points): 6.3 min on 16 vCPUs (Intel Xeon).", "Together these used 17 vCPU-hours."]}}